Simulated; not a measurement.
{"formula": "NiMn5(PO4)6", "space_group": "R3", "property": "electric field gradients and quadrupole couplings", "method": {"name": "r²SCAN+U (U = 2.4 eV on Ni and 1.7 eV on Mn)", "program": "our DFT code", "known_error": "In our tests on 74 crystals, none a known magnet or with a U, 83 quadrupole couplings lay typically 10% from the measured ones, but small ones can be far off, and in four salts with nearly degenerate d orbitals Fe's Mössbauer splittings were mostly 1.6 to 3 times too large."}, "notes": ["The gradients are for atoms at rest. Vzz is the tensor's principal value of largest size. A coupling is the size of eQVzz/h, for the isotope's tabulated quadrupole moment Q (Stone, IAEA, INDC(NDS)-0833, 2021). A site's number counts its element's sites in the structure's order.", "The gradient at Ni is less sure than the known error says. In our repeats of gradients over 0.3 × 10²¹ V/m² that passed our other checks, our DFT code's and VASP's sizes differed by over a quarter at 17 of 48 sites of Ni and 12 of 44 of Ir, against 4% of all others.", "The gradients are those of the magnetic state, whose order, uneven filling of the orbitals or slight distortion can give a site a gradient or an asymmetry that the structure's symmetry forbids. Where it makes a site's atoms differ, the largest is given. An NQR line leaves out the hyperfine field of that order, which would split it.", "The remaining notes are on the crystal's structure and ground state.", "In our tests on oxides, the gap in r²SCAN with a U missed measured ones by 0.5 eV on average, and was about as often too wide as too narrow.", "r²SCAN+U can choose the wrong magnetic order, or give one to a crystal that really has none."], "caution": "Some of these results are doubtful; see the notes after them.", "structure": {"cell": {"a": 8.391, "c": 20.745}, "sites": [["Ni", "3a", 0, 0, 0.0023], ["Mn", "3a", 0, 0, 0.1402], ["Mn", "3a", 0, 0, 0.2856], ["Mn", "3a", 0, 0, 0.4991], ["Mn", "3a", 0, 0, 0.6413], ["Mn", "3a", 0, 0, 0.7867], ["P", "9b", 0.0049, 0.7172, 0.3941], ["P", "9b", 0.0009, 0.2912, 0.8941], ["O", "9b", 0.0172, 0.8171, 0.3309], ["O", "9b", 0.0094, 0.1949, 0.8322], ["O", "9b", -0.0105, 0.1687, 0.559], ["O", "9b", 0.0457, 0.8411, 0.0694], ["O", "9b", 0.1445, 0.4495, 0.622], ["O", "9b", 0.1325, 0.629, 0.1199], ["O", "9b", 0.1856, 0.479, 0.8896], ["O", "9b", 0.1699, 0.6808, 0.3894]], "relaxed_in": "r²SCAN+U (U = 2.4 eV on Ni and 1.7 eV on Mn)", "starting_structure": "a calculated one from the Materials Project"}, "values": {"sites": {"Ni": {"Vzz_1e21_V_per_m2": 0.59, "asymmetry": 0.0, "isotope": "61Ni", "quadrupole_coupling_size_MHz": 2.3, "highest_NQR_line_MHz": 1.15}, "Mn1": {"Vzz_1e21_V_per_m2": -3.65, "asymmetry": 0.0, "Vzz_axis": "along c", "isotope": "55Mn", "quadrupole_coupling_size_MHz": 29.1, "highest_NQR_line_MHz": 8.73}, "Mn2": {"Vzz_1e21_V_per_m2": 0.59, "asymmetry": 0.0, "Vzz_axis": "along c", "isotope": "55Mn", "quadrupole_coupling_size_MHz": 4.68, "highest_NQR_line_MHz": 1.41}, "Mn3": {"Vzz_1e21_V_per_m2": 0.89, "asymmetry": 0.0, "Vzz_axis": "along c", "isotope": "55Mn", "quadrupole_coupling_size_MHz": 7.14, "highest_NQR_line_MHz": 2.14}, "Mn4": {"Vzz_1e21_V_per_m2": -4.97, "asymmetry": 0.0, "Vzz_axis": "along c", "isotope": "55Mn", "quadrupole_coupling_size_MHz": 39.7, "highest_NQR_line_MHz": 11.9}, "Mn5": {"Vzz_1e21_V_per_m2": 0.63, "asymmetry": 0.0, "Vzz_axis": "along c", "isotope": "55Mn", "quadrupole_coupling_size_MHz": 5.01, "highest_NQR_line_MHz": 1.5}, "P1": {"Vzz_1e21_V_per_m2": -2.39, "asymmetry": 0.1}, "P2": {"Vzz_1e21_V_per_m2": -3.42, "asymmetry": 0.18}, "O1": {"Vzz_1e21_V_per_m2": 12.2, "asymmetry": 0.32, "isotope": "17O", "quadrupole_coupling_size_MHz": 7.55, "highest_NQR_line_MHz": 2.22}, "O2": {"Vzz_1e21_V_per_m2": 12.7, "asymmetry": 0.19, "isotope": "17O", "quadrupole_coupling_size_MHz": 7.84, "highest_NQR_line_MHz": 2.33}, "O3": {"Vzz_1e21_V_per_m2": 10.6, "asymmetry": 0.88, "isotope": "17O", "quadrupole_coupling_size_MHz": 6.55, "highest_NQR_line_MHz": 1.77}, "O4": {"Vzz_1e21_V_per_m2": 9.53, "asymmetry": 0.5, "isotope": "17O", "quadrupole_coupling_size_MHz": 5.9, "highest_NQR_line_MHz": 1.69}, "O5": {"Vzz_1e21_V_per_m2": 9.18, "asymmetry": 0.2, "isotope": "17O", "quadrupole_coupling_size_MHz": 5.68, "highest_NQR_line_MHz": 1.69}, "O6": {"Vzz_1e21_V_per_m2": 12.1, "asymmetry": 0.25, "isotope": "17O", "quadrupole_coupling_size_MHz": 7.51, "highest_NQR_line_MHz": 2.23}, "O7": {"Vzz_1e21_V_per_m2": -10.5, "asymmetry": 0.91, "isotope": "17O", "quadrupole_coupling_size_MHz": 6.47, "highest_NQR_line_MHz": 1.74}, "O8": {"Vzz_1e21_V_per_m2": -10.8, "asymmetry": 0.9, "isotope": "17O", "quadrupole_coupling_size_MHz": 6.69, "highest_NQR_line_MHz": 1.8}}}, "ground_state": {"method": "r²SCAN+U", "program": "our DFT code", "energy_above_hull_meV_per_atom": 61, "magnetic_order": "ferrimagnetic", "kind_of_order_is_decided_in_this_method": false}, "notes_on_the_results": {"notes": ["By Löwdin's projections, Mn1's d orbitals hold 5.16 electrons, and dxy + dx²−y² − (dxz + dyz)/2 − dz² is −0.02, with z along the axis of Vzz; Mn3's d orbitals hold 4.89 electrons, and dxy + dx²−y² − (dxz + dyz)/2 − dz² is +0.02, with z along the axis of Vzz; Mn4's d orbitals hold 5.16 electrons, and dxy + dx²−y² − (dxz + dyz)/2 − dz² is −0.02, with z along the axis of Vzz. These counts move charge from anions to cations, so they compare only between sites with like neighbours, and to about 0.03 electron. A positive imbalance makes Vzz more positive, but uneven p orbitals, which aren't counted, often outweigh it.", "Where the asymmetry is near 1, Vzz's sign and axis say little.", "The remaining notes are on the crystal's structure and ground state.", "The magnetic order is undecided, since the lowest states are too close to rank with confidence."]}, "run_times": {"this_property": ["Our DFT code, r²SCAN+U single point with electric field gradients (36 atoms, 128 k-points, spin-polarised): 90 s on 16 vCPUs (AMD EPYC).", "Our DFT code, r²SCAN+U single point (36 atoms, 128 k-points, spin-polarised): 2.0 min on 16 vCPUs (AMD EPYC).", "Together these used 57 vCPU-minutes."]}}